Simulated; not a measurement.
{"formula": "MgCdGe2As4", "space_group": "I-4", "property": "Raman spectrum", "method": {"name": "harmonic modes at Γ, from force constants by displacements in r²SCAN+rVV10, and Born charges and Raman tensors by perturbation theory in r²SCAN, with Placzek's formula for a powder's areas at 532 nm and 300 K, off resonance", "program": "The DFT code, with our own scripts for the modes, their symmetries and their areas", "known_error": "In our tests on 40 insulators, half of 110 measured Raman lines were met within 1.4%, and nine in ten within 7%; the line of largest area was the one that is measured strongest in 8 of 10 crystals (whose spectra we took from memory), and no efficiency was set against a measured one."}, "notes": ["Strongest means of largest area. Widths aren't calculated, and a narrow line may stand taller.", "Only a few kinds of bond are examined in naming a mode's motion, so it may also stretch others."], "caution": "Some of these results are doubtful; see the notes after them.", "structure": {"cell": {"a": 5.949, "c": 11.142}, "sites": [["Mg", "2a", 0, 0, 0], ["Cd", "2c", 0, 0.5, 0.25], ["Ge", "2b", 0, 0, 0.5], ["Ge", "2d", 0, 0.5, 0.75], ["As", "8g", 0.2232, 0.2532, 0.6232]], "relaxed_in": "r²SCAN+rVV10", "starting_structure": "a calculated one from the Open Quantum Materials Database"}, "values": {"lines_allowed_by_symmetry": 15, "strongest_line_cm-1": 103, "strongest_line_percent_of_area": 21, "strongest_line_efficiency_1e-9_per_cm_per_sr": 3500, "total_efficiency_1e-9_per_cm_per_sr": 16000, "lines": [{"frequency_cm-1": 57, "symmetry": "E", "area_percent_of_strongest": 25, "kinetic_energy_and_motion": "As 47%, Cd 35%"}, {"frequency_cm-1": 72, "symmetry": "B", "area_percent_of_strongest": 27, "kinetic_energy_and_motion": "Cd 55%, As 23%, Ge 22%"}, {"frequency_cm-1": 103, "symmetry": "E", "area_percent_of_strongest": 100, "kinetic_energy_and_motion": "As 51%, Ge 38%"}, {"frequency_cm-1": 111, "symmetry": "B", "area_percent_of_strongest": 15, "kinetic_energy_and_motion": "As 49%, Ge 25%, Mg 25%"}, {"frequency_cm-1": 174, "symmetry": "E", "area_percent_of_strongest": 20, "kinetic_energy_and_motion": "As 43%, Cd 38%, Ge 15%"}, {"frequency_cm-1": 179, "symmetry": "A", "area_percent_of_strongest": 13, "kinetic_energy_and_motion": "As 100%"}, {"frequency_cm-1": 191, "symmetry": "A", "area_percent_of_strongest": 98, "kinetic_energy_and_motion": "As 100%"}, {"frequency_cm-1": 195, "symmetry": "B", "area_percent_of_strongest": 15, "kinetic_energy_and_motion": "As 56%, Cd 25%, Ge 19%"}, {"frequency_cm-1": 206, "symmetry": "A", "area_percent_of_strongest": "<1", "kinetic_energy_and_motion": "As 100%; stretches Ge–As"}, {"frequency_cm-1": 249, "symmetry": "B", "area_percent_of_strongest": 5, "kinetic_energy_and_motion": "Ge 64%, As 31%; stretches Ge–As"}, {"frequency_cm-1": 250, "symmetry": "E", "area_percent_of_strongest": 5, "kinetic_energy_and_motion": "Ge 56%, As 33%; stretches Ge–As"}, {"frequency_cm-1": 265, "symmetry": "E", "area_percent_of_strongest": 61, "kinetic_energy_and_motion": "Ge 50%, As 47%; stretches Ge–As"}, {"frequency_cm-1": 266, "symmetry": "B", "area_percent_of_strongest": 35, "kinetic_energy_and_motion": "As 55%, Ge 44%; stretches Ge–As"}, {"frequency_cm-1": 290, "symmetry": "B", "area_percent_of_strongest": 16, "kinetic_energy_and_motion": "Mg 65%, As 34%; stretches Mg–As"}, {"frequency_cm-1": 299, "symmetry": "E", "area_percent_of_strongest": 41, "kinetic_energy_and_motion": "Mg 67%, As 27%; stretches Mg–As"}], "optical_modes_by_where_symmetry_allows_them": {"Raman": "3A", "Raman and infrared": "6B + 6E"}, "mean_electronic_permittivity": 11.67}, "ground_state": {"method": "r²SCAN+rVV10", "program": "dft", "energy_above_hull_meV_per_atom": 6, "magnetic_order": "none"}, "notes_on_the_results": {"notes": ["The line at 191 cm⁻¹ is 98% as strong as the strongest, so a small error could make them change places.", "For the three strongest lines, the sites with at least 15% of the kinetic energy are: As (51%) and Ge2 (25%) in the E line at 103 cm⁻¹; As (100%) in the A line at 191 cm⁻¹; As (47%), Ge2 (28%) and Ge1 (21%) in the E line at 265 cm⁻¹. An element's sites are numbered in the structure's order.", "With a least direct gap of only 0.78 eV in r²SCAN+rVV10, the Raman strengths are rough, and in our test a gap of 1.2 eV gave ZnO the wrong strongest line. They grow fast as a gap narrows, so any error in the gap shows in them, and a laser of 2.33 eV that is near the real gap, or above it, gives other strengths, by resonance.", "Polar modes are given at their transverse frequencies, with only the Raman area that is scattered within about 15 cm⁻¹ of those. Their longitudinal and oblique waves scatter at other frequencies, up to 314 cm⁻¹, and are left out of the lines, the total and the shares.", "A separate calculation of its harmonic spectrum, by frozen waves, found no imaginary mode at its own wavevectors.", "The remaining notes are on the crystal's structure and ground state.", "At its size, the gap in r²SCAN+rVV10 is typically 20 to 40% too narrow, by our tests, and can be under half the real one."]}, "run_times": {"this_property": ["r²SCAN+rVV10 finite-difference Γ-point phonons with their ground state (8 atoms, 200 k-points): 8.7 min on 4 vCPUs (Intel Xeon 6975P-C).", "r²SCAN DFPT permittivity and Born charges with their ground state (8 atoms, 200 k-points, further k-points of its own for the field's response): 5.0 min on 4 vCPUs (Intel Xeon 6975P-C).", "r²SCAN DFPT Raman tensors and χ⁽²⁾ with their ground state (8 atoms, 4×4×4 k-mesh, 7×7×7 k-mesh for the density and further k-points of its own for the field's response): 23 min on 16 vCPUs (AMD EPYC).", "Together these used 7.0 vCPU-hours."]}}